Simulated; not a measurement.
{"formula": "KLaZnS3", "space_group": "Pnma", "property": "spin–orbit splittings at the band edges", "method": {"name": "r²SCAN with spin–orbit coupling", "program": "dft", "known_error": "In our tests on 11 semiconductors with no atom heavier than tellurium, r²SCAN's split-off energies were typically 5% under the measured ones (in Carrier and Wei, arXiv:cond-mat/0403409), while its gaps are usually too narrow, and its spin splittings have had only one test against measurement (Sakano et al., arXiv:1205.3005)."}, "notes": ["The bands, and so the gap, were made self-consistent with spin–orbit coupling, with no atom moved.", "The crystal has an inversion, which with time reversal keeps every level twofold, so no band's spins are split.", "The remaining notes are on the crystal's structure and ground state.", "The gap in r²SCAN is typically 20 to 30% too narrow, by our tests."], "values": {"r²SCAN_gap_without_the_coupling_eV": 2.75, "r²SCAN_gap_with_the_coupling_eV": 2.75, "valence_top_at": "Γ", "conduction_bottom_at": "Γ", "valence_spin_splitting_meV": 0, "valence_spin_splitting_coefficient_α_eV_Å": 0, "conduction_spin_splitting_meV": 0, "conduction_spin_splitting_coefficient_α_eV_Å": 0}, "structure": {"cell": {"a": 11.416, "b": 4.207, "c": 12.152}, "sites": [["K", "4c", 0.1655, 0.25, 0.0076], ["La", "4c", 0.0199, 0.25, 0.6733], ["Zn", "4c", 0.2465, 0.25, 0.2955], ["S", "4c", 0.1127, 0.25, 0.4403], ["S", "4c", 0.2855, 0.25, 0.7026], ["S", "4c", 0.4435, 0.25, 0.333]], "relaxed_in": "r²SCAN", "starting_structure": "a calculated one from the Open Quantum Materials Database"}, "ground_state": {"method": "r²SCAN", "program": "dft", "energy_above_hull_meV_per_atom": 16, "magnetic_order": "none"}, "notes_on_the_results": {"notes": ["Without the coupling, neither edge is a threefold level that lies clear of the other bands, so no split-off energy is given."]}, "run_times": {"this_property": ["r²SCAN+SOC single point with band energies (24 atoms, 20 k-points, with a search for the band edges over many further k-points): 46 s on 16 vCPUs (Intel Xeon)."]}}